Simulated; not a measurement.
{"formula": "C14H32N6", "space_group": "P-1", "property": "band gap under pressure", "method": {"name": "r²SCAN+rVV10, from cells of slightly less and more volume with the shape and atoms relaxed, at 0 K", "program": "dft", "known_error": "In our tests of r²SCAN on nine mostly stiff crystals without moments, the gap's dE/d ln V was on average 1.0 eV from the measured one and its dE/dP 7 meV per GPa, though a soft crystal's error per GPa can be many times that."}, "notes": ["Its molecules, chains or layers are only weakly bound to one another, so the modulus, and any slope per GPa, is rough.", "The remaining notes are on the crystal's structure and ground state.", "In a crystal of molecules, the gap in r²SCAN+rVV10 was typically 35 to 45% narrower than by G₀W₀ in our tests."], "caution": "Some of these results are doubtful; see the notes after them.", "values": {"gap_slope_with_pressure_meV_per_GPa": 62.9, "gap_slope_with_log_volume_eV": -0.85, "least_direct_gap_slope_with_log_volume_eV": -1.32, "hydrostatic_bulk_modulus_GPa": 13.6}, "structure": {"cell": {"a": 6.14, "b": 6.347, "c": 10.465, "alpha": 98.66, "beta": 92.85, "gamma": 109.96}, "sites": [["C", "2i", 0.0273, 0.4737, 0.0665], ["C", "2i", 0.0383, 0.8054, 0.3427], ["C", "2i", 0.1775, 0.6599, 0.2898], ["C", "2i", 0.3521, 0.1814, 0.4091], ["C", "2i", 0.4047, 0.0402, 0.8444], ["C", "2i", 0.4364, 0.7105, 0.1192], ["C", "2i", 0.423, 0.7586, 0.6564], ["H", "2i", 0.0246, 0.804, 0.4465], ["H", "2i", 0.0822, 0.3233, 0.0524], ["H", "2i", 0.0958, 0.4829, 0.305], ["H", "2i", 0.1318, 0.5752, 0.8851], ["H", "2i", 0.1403, 0.267, 0.7058], ["H", "2i", 0.1683, 0.0374, 0.2294], ["H", "2i", 0.1767, 0.9093, 0.6806], ["H", "2i", 0.2423, 0.0243, 0.8888], ["H", "2i", 0.2847, 0.6376, 0.5837], ["H", "2i", 0.3523, 0.7289, 0.3421], ["H", "2i", 0.3361, 0.3437, 0.4518], ["H", "2i", 0.3687, 0.0958, 0.4903], ["H", "2i", 0.4307, 0.6612, 0.0141], ["H", "2i", 0.4412, 0.6634, 0.734], ["H", "2i", 0.4875, 0.9395, 0.8918], ["H", "2i", 0.5155, 0.6032, 0.1642], ["N", "2i", 0.1373, 0.0421, 0.3243], ["N", "2i", 0.1994, 0.6685, 0.1514], ["N", "2i", 0.3506, 0.9481, 0.7057]], "relaxed_in": "r²SCAN+rVV10", "starting_structure": "a measured one from the Crystallography Open Database"}, "ground_state": {"method": "r²SCAN+rVV10", "program": "dft", "energy_above_hull_meV_per_atom": 149, "band_gap_eV": 4.13, "magnetic_order": "none"}, "notes_on_the_results": {"notes": ["With 2% less and more volume (steps of 0.02 in ln V), and the shape and atoms relaxed, the pressure changes by +0.30 and −0.25 GPa, which is a bulk modulus of 13.6 GPa. Each 1% of volume changes a by 0.26%, b by 0.44% and c by 0.41%, and the angles too.", "The r²SCAN+rVV10 gap changes by +17 meV when squeezed and by −17 meV when stretched, so dE/d ln V is −0.85 eV and dE/dP is 62.9 meV per GPa.", "The least direct gap changes by +27 meV when squeezed and by −26 meV when stretched, so its dE/d ln V is −1.32 eV and its dE/dP is 97.0 meV per GPa.", "A slope of under 1 eV in the volume is within the method's error, so even its sign is unsure.", "The remaining notes are on the crystal's structure and ground state.", "Its volume ends 6% smaller than in the measured structure from which it began. The calculation leaves out thermal and zero-point expansion."]}, "run_times": {"this_property": ["r²SCAN+rVV10 relaxation in a fixed cell, 11 runs (52 atoms, 120 k-points): from 13 s (2 steps) to 87 s (7 steps) on 16 vCPUs, summing to 7.5 min.", "r²SCAN+rVV10 single point with band energies, 3 runs (52 atoms, 24 k-points): from 9 s to 16 s (both of those: bands at 78 k-points) on 16 vCPUs (Intel Xeon), summing to 41 s.", "Together these used 2.2 vCPU-hours."]}}